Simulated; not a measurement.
{"formula": "Sr2BiGeS5", "space_group": "Cmc2_1", "property": "surface energy and work function", "of": {"face": "(1 3 2)", "terminations": ["GeS, with Bi at 0.15 Å beneath it as cut", "SrBiS, with S at 0.19 Å beneath it as cut"]}, "method": {"name": "r²SCAN+rVV10 on a slab", "program": "dft", "known_error": "In our r²SCAN tests, work functions were 0.2 eV too low on average and up to 0.7 (37 faces of 16 crystals), and five elements' mean surface energies within 21% of measurement; compounds' are untested."}, "notes": ["The surface stress is rough: in our test on one face of a metal, it went from 0.8 to 1.9 N/m with the mesh and the thickness.", "The cut breaks 10.7 Sr–S (3.04 to 3.52 Å), 2.7 Bi–S (2.80 to 2.95 Å) and 2.0 Ge–S (2.33 to 2.35 Å) bonds per nm², besides 1.3 Bi–S (3.11 Å) contacts, for the two new faces together.", "The slab's two sides differ, so its energy and stress are their means, and any pair of numbers is in the order of the terminations.", "The slab is bare and stoichiometric. A learned potential (PET-OMat) chose its cut and starting positions, from which r²SCAN+rVV10 relaxed it, with its middle held. A reconstruction may have been missed, and no other thickness was tried.", "The values leave out spin–orbit coupling."], "caution": "Some of these results are doubtful; see the notes after them.", "values": {"mean_surface_energy_J_per_m2": 0.54, "work_function_eV": null, "mean_tensile_surface_stress_averaged_over_directions_N_per_m": 0.4, "outer_atoms_move_out_from_slab_middle_A": [{"Ge": -0.08, "S": -0.06}, {"S": -0.14, "Sr": -0.38, "Bi": -0.23}]}, "structure": {"cell": {"a": 4.246, "b": 17.356, "c": 12.026}, "sites": [["Sr", "4a", 0, 0.1122, 0], ["Sr", "4a", 0, 0.1239, 0.3543], ["Bi", "4a", 0, 0.2048, 0.6512], ["Ge", "4a", 0, 0.453, 0.2536], ["S", "4a", 0, 0.0264, 0.6794], ["S", "4a", 0, 0.2884, 0.0002], ["S", "4a", 0, 0.3249, 0.3156], ["S", "4a", 0, 0.3527, 0.6762], ["S", "4a", 0, 0.4934, 0.924]], "relaxed_in": "r²SCAN+rVV10", "starting_structure": "a calculated one from the Alexandria database", "slab": {"atoms": 72, "thickness_A": 11.9, "surface_cell": {"a": 10.76, "b": 14.72, "gamma": 70.0}}}, "ground_state": {"method": "r²SCAN+rVV10", "program": "dft", "energy_above_hull_meV_per_atom": 36, "magnetic_order": "none"}, "notes_on_the_results": {"notes": ["The crystal has next to no gap, but the slab has one of 0.99 eV, and its Fermi level is taken at the middle of that. So its levels are unreliable, and aren't given as values.", "Another cut of this face, which the learned potential puts about as low or lower, wasn't calculated to the end or failed a check.", "The remaining notes are on the crystal's structure and ground state.", "Spin–orbit coupling takes the ground state's density of states at the Fermi level from 0.04 to 0.12 per eV per atom."]}, "run_times": {"this_property": ["The learned potential PET-OMat, first guess at the structure, which DFT may not use (18 atoms): 17 s on 4 vCPUs (AMD EPYC).", "The learned potential PET-OMat, screening and relaxations of candidate slabs, 3 runs (at most 112 atoms): from 89 s (1 face) to 6.3 min (14 faces) on 16 vCPUs (AMD EPYC), summing to 9.3 min.", "r²SCAN+rVV10 relaxation in a fixed cell, 5 runs (cell with vacuum): from 34 s (36 atoms, 27 k-points, 5 steps) to 2.7 min (72 atoms, 12 k-points, 8 steps) on 16 vCPUs (AMD EPYC), summing to 8.0 min.", "r²SCAN+rVV10 single point, 8 runs: from 37 s (18 atoms, 520 k-points) to 3.0 min (72 atoms, 24 k-points, cell with vacuum) on 16 vCPUs, summing to 13 min.", "r²SCAN+rVV10 single point with band energies (72 atoms, 24 k-points, bands at 14 k-points, cell with vacuum): 4.4 min on 16 vCPUs (AMD EPYC).", "Together these used 9.2 vCPU-hours.", "These runs were for 5 cuts of its faces together."]}}